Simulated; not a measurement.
{"formula": "YGe", "space_group": "Cmcm", "property": "barrier to an atom's migration", "of": {"atom": "Ge", "mechanism": "vacancy", "path": "the easiest"}, "method": {"name": "r²SCAN in a supercell, on paths from nudged elastic bands in the learned potential PET-MAD", "program": "The DFT code, with UPET 0.3.1 and ASE 3.30 for the paths", "known_error": "For vacancies in eight pure metals in our tests, plain r²SCAN missed measured barriers by 0.12 eV on average."}, "notes": ["The barrier is the least energy, above the lowest form of one isolated vacancy, at which the hops that were found join into an endless path. The energy to make the vacancy, its binding to other defects, and zero-point motion are left out.", "The supercell has 48 atoms and repeats every 10.7 Å, with the crystal's lattice held. The vacancy is neutral, since the crystal is a metal.", "The potential's own figures and the size corrections come from structures that the learned potential PET-MAD relaxed and DFT didn't. The potential was trained on r²SCAN.", "Each energy has its own size correction, for the strain between the defect and its periodic copies, which the potential finds in a cell of 288 atoms.", "The search follows a limited number of forms and hops, and can miss a lower path.", "Fixed settings of the search for hops, unless a run says otherwise: BFGS relaxes the defect's forms to 0.015 eV/Å or for 150 steps, whichever comes first. Each hop is first relaxed halfway along, in up to 5 of the roomiest ways past the atoms in between. Only hops that may bear on a barrier, and a few more, get a band, by one of those ways. Another way gets one only if its middle lies below that band's top, so a lower way can be missed. A band starts with 5 to 9 images between its ends, and has springs of 1 eV/Å² and the improved tangent. FIRE moves it to 0.3 eV/Å or for 25 steps, and then, with its top image climbing and looser limits for the others, to 0.04 eV/Å or for 80 steps. A band that passes a resting place is split there. A top image that hasn't settled is then moved on its own, by BFGS. A hop is given up if its ends relax to other places, if over 0.12 eV/Å is left on its top image, or if an atom jumps over 2.2 Å between images. In a larger cell BFGS relaxes each form and saddle to 0.01 eV/Å or for 110 steps, with a saddle kept from moving along its band. Any band still running 120 minutes into the search is stopped, and so is any relaxation at 180 minutes.", "Fixed settings of DFT's correction of a hop: it takes up to 10 quasi-Newton steps, which start from the potential's force constants and move no atom over 0.2 Å. They end once the next is predicted to change the energy by under 0.02 eV, or 0.06 after the last that is allowed, and that change is added. A saddle whose first forces reach 0.15 eV/Å (rms) is also tested by a step off it, if any step is left."], "caution": "Some of these results are doubtful; see the notes after them.", "structure": {"cell": {"a": 4.286, "b": 10.729, "c": 3.955}, "sites": [["Y", "4c", 0, 0.1384, 0.25], ["Ge", "4c", 0, 0.4152, 0.25]], "relaxed_in": "r²SCAN", "starting_structure": "a calculated one from the Materials Project"}, "values": {"barrier_eV": 0.79, "path_crosses_the_crystal": "along c", "hops_calculated_in_DFT": [{"between": "two Ge sites", "length_Å": 2.69, "direction": "in the bc plane", "saddle_above_the_lowest_form_eV": 0.79}], "neighbours_of_the_moving_atom": {"at_the_limiting_saddle": "4 Y at 2.90 Å and 2 Ge at 2.98 Å", "nearest_other_atom_there": "Y at 3.91 Å", "nearest_Y_there_had_they_not_moved": "2.79 Å", "nearest_Y_when_it_is_on_its_lattice_site": "7 at 2.97 to 3.21 Å"}, "size_correction_in_the_barrier_eV": 0.0, "by_the_learned_potential_alone": {"barrier_eV": 0.9, "energies_along_the_limiting_hop_without_size_correction_eV": [0.01, 0.25, 0.69, 0.9, 0.63, 0.21, 0.0], "limiting_hop_bows_by_Å": 0.0}}, "ground_state": {"method": "r²SCAN", "program": "dft", "energy_above_hull_meV_per_atom": 0, "magnetic_order": "none"}, "notes_on_the_results": {"notes": ["For the vacancy, DFT's energy is that of a structure which the potential relaxed and DFT didn't, since DFT's forces on it were already small. Only hops between Ge's own sites were tried, though in an alloy a path through another element's may be lower.", "On the potential's vacancy and saddle, r²SCAN found forces of 0.08 eV/Å (rms). Relaxing the saddle in r²SCAN moved atoms by up to 0.04 Å. That took 1 step for the saddle.", "Of 7 candidate hops, the potential has a finished band for 5. With no correction for the cell's size, it has the limiting hop's top at 0.90 eV. The lowest hops that this calculation left to the potential are one of 3.96 Å along c, with its top at 2.82 eV; one of 4.29 Å along a, at 3.26 eV; one of 4.59 Å, at 3.68 eV.", "By the potential alone, on structures that it relaxed and with its size corrections, joining hops into one network in the ac plane takes 2.2 eV more than its own easiest path.", "Joining hops into one network in all three directions takes 3.48 eV, by a calculation that rests partly on structures which only the potential relaxed.", "In the supercell the potential has 0.90 eV for the saddle that limits its own easiest path, and on the same structures, with no atom moved, a second potential, PET-OMat, has 0.70 eV."]}, "run_times": {"this_property": ["The learned potential PET-MAD, relaxations and nudged elastic bands for a vacancy's hops, then single points of the smaller cell in PET-OMat (47 atoms, at least 5 paths, minima and saddles relaxed again with 287 atoms): 7.3 min on 16 vCPUs (AMD EPYC).", "The learned potential PET-MAD, finite-difference Hessian to precondition DFT's steps, 2 runs (47 atoms): 54 to 56 s each on 4 vCPUs (AMD EPYC).", "r²SCAN single point, 3 runs (47 atoms, 48 k-points): 29 to 42 s each on 16 vCPUs (AMD EPYC), summing to 1.7 min.", "Together these used 2.5 vCPU-hours."]}}